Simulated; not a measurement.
{"film": "Rh", "face": "Rh(111)", "precursor": "Rh(MeCp)(chd)", "co_reactants": ["N2O"], "abbreviations": {"MeCpH": "1-methylcyclopentadiene, C6H8", "MeCp": "methylcyclopentadienyl, C6H7", "chd": "1,3-cyclohexadiene, C6H8", "C6H6": "benzene, C6H6"}, "about": "A calculated cycle of thermal atomic layer deposition (ALD), in growth on one face of the film itself, so it says nothing of nucleation on another material. Its values are calculated, and use a measurement only where they say so. The precursor and the process may never have been tried, and volatility wasn't calculated. * marks an adsorbed species, (g) a gas and (s) a solid. Formulas show which atoms are joined, and no multiple bonds.", "caveat": "In rev-vdW-DF2's tests of this slab with Cl, CO and an adatom, a finer k-mesh than the energies' moved an energy of adsorption by up to 0.01 eV (0.6%), a wider cell (where the site was the same) by 0.04 eV (2.1%), and more held layers by 0.06 eV (3.0%), where the percentages are of those energies' mean size. The clean slab has no moment in rev-vdW-DF2, but r²SCAN+rVV10 has a magnetic state that is 3 meV an atom lower, which isn't used.", "series": ["Thermal ALD on Rh(111) with N2O, in which the metal's precursor changes", "Thermal ALD on Rh(111) from Rh(MeCp)(chd), in which the co-reactant changes", "Thermal ALD from Rh(MeCp)(chd) and N2O, in which the film or its face changes"], "conditions": "Rh(MeCp)(chd) at 10 Pa for 2 s, then N2O at 100 Pa for 10 s, each followed by 5 s in vacuum.", "method": {"slab": "The slab was cut from the crystal at rev-vdW-DF2's lattice (a = 3.811 Å), and is 6.6 Å thick, with its lowest 50% of atoms held.", "dft": "Plane-wave PAW DFT in our DFT code. Each adsorbed fragment and each step was calculated alone on a slab about 11 to 14 Å wide. Learned potentials proposed poses and paths, and rev-vdW-DF2 gave the structures and the adsorbates' harmonic vibrations. r²SCAN+rVV10, optB88-vdW and RPBE are single points on those. optB88-vdW is close kin to rev-vdW-DF2, so their agreement shows little. RPBE has no dispersion, and can leave a molecule unbound on those structures, which acts as a false barrier to its landing, so its kinetics means little for bulky precursors. r²SCAN+rVV10 would make this slab a magnet, so for states with a moment it ran without spin, and rev-vdW-DF2's change with spin was added. ", "network": "The steps were listed by rule: the loss of each ligand, the scissions of small fragments, chosen transfers of H and of ligands, and the ways to volatile products. A step outside that list may be faster. A metal complex or silane that any of our cycles doses is taken only in the pose in which it lands, even where a step makes it on the face. Some have a form that is lower by 0.2 to about 2 eV, so such a step can be far too slow. A larger ligand breaks down only by the one or two routes that a rough search with the learned potential PET-MAD found easiest, and takes H in one order. That choice matters: for one Ru precursor, adding other cycles' carbon fragments cut the growth 7 to 600 times, and the precursor's own deposition thousands of times.", "rates": "Harmonic transition-state theory, on the adsorbates' own modes less a saddle's lowest, with those under 50 cm⁻¹ raised to that, and ideal gases with their full entropy. There's no tunnelling, and equivalent paths count once. Diffusion and a molecule's landing in its adsorbed state are assumed to have no barrier. An atom joins or leaves a solid, with no barrier, as a bare adatom. On a flat face a lone one usually lies well above the solid, so the last ligand may leave more easily at a real step or island. A metal atom can also do so with one of the face's O, as at a kink, and in a further run with one halogen. Either can give etching, which may or may not be real. Where DFT's layers of a compound film's own elements, or of Al or Zn, gather into islands, atoms also pass straight between those and the solids, which can speed etching as well as growth, though a step's values are a lone adatom's. Other atoms first have to leave theirs.", "simulation": "Our own mean-field rate equations, with 15 sites a nm² and nothing fitted to measurements, ran from the clean face for up to 100 cycles. Residues can go on building up for thousands, so even a growth that isn't marked as still changing may later fall, or stop. By-products never return, one with a metal, Si or B but no C or H leaves no faster than its vapour pressure in that functional allows (where it isn't also a reactant, and the calculated solids and 100 Pa of O2 can make it up; RPBE's is often many powers of ten above the others', and can give false etching), and the face keeps its structure. In a cycle, residues stay on top and block the face, and a solid that their chemical potentials favour is only noted. The precursor was also run by itself, on the steps that all its cycles on this face share, and once more with its metal's carbides, nitrides, oxides and phosphides free to grow and one atomic layer of the film within reach. Any carbon of its own can also become graphite, with no barrier, in a third such run, and in no other. In those three its own O, and its N except on a nitride, are crowded as its other fragments are. No other solid has a surface of its own, so the model can miss the growth of an oxide that ends a real window. The cycles ended sooner only where they repeated exactly, or were very slow to integrate. Any others are marked as still changing if their deposit varied by over 5% plus 0.005 atoms a nm² in the last 30, unless they swing. A swing's mean can depend on the time steps. Bare foreign adatoms that are under 1e-20 a site name no solid, unless the face also holds islands of them, or bare carbon chains.", "crowding": "A fragment's binding weakens as in DFT's layers of it, or of one with the same two or more atoms other than H, and steeply beyond the densest, which a small cell can make too sharp for a large ligand. Any other, and NH3, is raised by the layer's spreading pressure times its van der Waals footprint, and if it's volatile by at most its binding. Any attraction in DFT's layers is left out, unless single atoms gather into islands. A gas with a calculated vapour pressure counts as volatile above 1e-4 Pa, a sharp switch that can itself start or stop the growth. Only this cycle's own layers lend their curves, so another cycle on this face may crowd the same fragment differently. A molecule that may lie on top of the layer takes almost no room, so one that evaporates slowly can pile up past a layer. A metal complex's saddle is raised as its reactants are, and any other by the mean of its two sides. There are no hydrogen bonds between unlike species, so NH3 and H2O are hindered too much. In 5678 of our rev-vdW-DF2 calculations of a fragment or a saddle in a layer of another, made after this rule was chosen, the mean rise was 0.52 eV, and 0.80 eV by this rule, whose mean error was 0.50 eV (77% of the rises' mean size). 40% of those layers were of O, CO, Cl or F, and 75% on pure metals. A full layer can jam, since a step's products need their whole size in it, which can give a false lack of growth. Growth can be very sensitive to those sizes: making one residue 7% smaller cut one cycle's a hundredfold, and giving fragments that differ only in H their own sizes, in place of one, moved some onsets by over 200 K, in several functionals alike. The model also assumes that H crowds only H, that bare metal atoms crowd only each other, that a co-reactant's own O, N, halogen, Si, B, Al or Zn species crowd only each other (but for O beside a halide or oxide precursor), and that all the rest crowd each other. In DFT's layers those groups do crowd each other. The assumption stands in for a real layer's defects and for reactions on top of it, so the groups' amounts can add up to more than a real face holds. One further run has a single group. Where a layer was calculated in two cells, and its lone fragment binds more strongly in the wider one than in the narrower, that gain is left out, as is any smaller repulsion."}, "checks_against_measurements": ["This model missed our pass mark against published processes (70% of each outcome right, and temperatures within 50 K, better than guessing their median and 75% in order). So did an earlier version, whose cases guided its changes. It ran at its own doses, on flat faces, and is fitted to no case, but wasn't built blind to any. Growth counted, self-limited or not, at any temperature that the paper tried, unless one foreign solid stayed favoured. The figures are rev-vdW-DF2's. Its new cases are too few for a pass. Of 6 processes that grew the metal, it grew it in 3, but all of those are just old cases with one more dose. In 6 that grew an oxide or a nitride, it grew no metal, but nothing else either. For 7 precursors, its temperatures of decomposition were a mean 219 K from the published ones (42% of the absolute temperature; +162 K with its sign), or 120 K (23%; +40 K) if their carbon can become graphite, against 85 K for guessing their median. Many of the published ones are only upper bounds, and one is disputed. On the old cases, which are no test of the changes, it grew the metal in 19 of the 24 that did (RPBE in 4, and rev-vdW-DF2 in 2 if every adsorbate crowds every other), and wrongly in 3 of the 11 that didn't. It was off by 78 K (16%; +58 K) in 18 lowest reported temperatures of growth, against 47 K for guessing, and by 267 K (50%; +255 K) in 8 of decomposition, or 126 K (24%; +37 K) with graphite, against 86 K. Temperatures outside 50 to 650 °C count as those ends, and without graphite 9 of the 15 precursors didn't decompose below 650 °C. Most of the processes that grew the metal burn the ligands of Ru, Rh or Ir, and none confirms the model's growth from a chloride, or of a silicide or an aluminide.", "Against the tabulated enthalpies of 26 whole reactions of 12 precursors (halides, carbonyls and RuO₄), for each molecule of precursor, the mean absolute error was 1.57 eV (47% of the mean size) in rev-vdW-DF2, 1.59 (47%) in r²SCAN+rVV10, 1.94 (57%) in optB88-vdW and 1.76 (52%) in RPBE. Every one was too far uphill in every method, so the methods' spread doesn't show this error. VASP repeated three of them in all but RPBE, and was a further 0.05 to 0.36 eV uphill (2% to 13% of the error). In rev-vdW-DF2, 93 differences between them of over 0.3 eV (5.1 on average) were 15% off, and 95% had the right sign. So rev-vdW-DF2 missed our pass mark (0.5 eV and 15%). For 3 that burn two precursors' ligands, the mean absolute error was 5.53 eV (8.9% of the mean size) in rev-vdW-DF2, 4.46 (7.1%) in r²SCAN+rVV10, 5.67 (9.1%) in optB88-vdW and 4.88 (7.8%) in RPBE. So rev-vdW-DF2 missed our pass mark (the same).", "Against 15 barriers of small molecules on Ru, Rh, Ir and NiAl, derived from measurements (three are those of functionals that match molecular beams, one of them RPBE), the mean absolute error was 0.41 eV (46% of the mean size) in rev-vdW-DF2, 0.50 (55%) in r²SCAN+rVV10, 0.35 (39%) in optB88-vdW and 0.16 (18%) in RPBE. On average rev-vdW-DF2 put the 7 from the gas 0.56 eV (77%) too low, the 5 splittings on the surface 0.29 eV (31%) too low and the 3 recombinations 0.28 eV (22%) too high. In rev-vdW-DF2, 29 differences between them of over 0.2 eV (0.87 on average) were 58% off, and 86% had the right sign. So rev-vdW-DF2 missed our pass mark (0.2 eV and 25%, with differences under 50% off and 85% right in sign). RPBE met it. Trends between faces are barely tested. No measured case had a halogen, a precursor or a large ligand, or was on Mo or a silicide.", "Against 9 binding energies of H, O and small molecules on Ru, Rh and Ir, derived from measurements, the mean absolute error was 0.33 eV (29% of the mean size) in rev-vdW-DF2, 0.49 (43%) in r²SCAN+rVV10, 0.33 (29%) in optB88-vdW and 0.29 (25%) in RPBE. In rev-vdW-DF2, all of them were too strong. RPBE's error is mostly that of NH₃ and two alkanes, which it binds too weakly or not at all. In rev-vdW-DF2, 7 differences between them of over 0.2 eV (0.61 on average) were 25% off, and 100% had the right sign. So rev-vdW-DF2 missed our pass mark (0.2 eV and 25%, with differences under 50% off and 85% right in sign). Trends between faces are barely tested. No measured case had a halogen, a precursor or a large ligand, or was on Mo or a compound."], "this_network": {"fragments": 120, "steps": {"with a saddle": 201, "with no saddle on their lowest proposed path": 1, "with an estimated top": 4, "left out for want of a value": 1}, "layers": 18, "left_out": ["CH2* + O* → CH* + OH*"]}, "how_steps_are_given": "Each functional's list is the reaction energy and the barrier (electronic, in eV), and log10 of the rate constant per second at 200, 300 and 400 °C. All are for the bare face, and count from reactants that lie apart, so crowding changes them. A rate is the constant times each reactant's coverage, and a landing's is for one site at its dose's pressure. The bonds and the prefactor are rev-vdW-DF2's, and the prefactor goes with the electronic barrier at 300 °C. The lists of fastest steps rank only scissions, chosen transfers and desorption, and not additions or most other reverse steps, which may be faster.", "cycle": {"simulation": "rev-vdW-DF2's at 350 °C", "outcome": "self-limited growth", "its last cycle's balance for each Rh atom, to two figures, without traces but with side reactions, which an endless supply of gas can make huge": "Rh(MeCp)(chd)(g) + 21 N2O(g) → Rh(s) + 0.31 C6H6(g) + 8.5 CO2(g) + 0.23 HCN(g) + 1.3 CO(g) + 3.8 H2(g) + 21 N2(g) + 0.28 NO(g) + 2.6 H2O(g)", "route": "One closed route along that cycle's net flows, for one unit of Rh. Others run beside it, so its net reaction needn't be the balance.", "net": {"reaction": "Rh(MeCp)(chd)(g) + 53/2 N2O(g) → Rh(s) + 12 CO2(g) + 5 H2(g) + 53/2 N2(g) + 5/2 H2O(g)", "electronic energy, and free energy at 200, 300 and 400 °C with each gas at 1 bar, in eV": {"rev-vdW-DF2": [-60.88, -75.63, -78.28, -80.99], "r²SCAN+rVV10": [-63.56, -78.32, -80.97, -83.67], "optB88-vdW": [-63.44, -78.19, -80.84, -83.55], "RPBE": [-63.38, -78.14, -80.79, -83.49]}, "agreement": "The functionals agree on the sign at 300 °C, where they differ by up to 2.69 eV, or 3% of its mean size.", "by_other_methods": {"about": "Enthalpy at 298 K, partly from measurement. The gases and the solid's free atoms are in each method, in Gaussians, with rev-vdW-DF2's vibrations. The atoms condense by their elements' measured enthalpies of sublimation (CRC Handbook, 2000), and a compound forms from its elements in rev-vdW-DF2. It has no spin–orbit coupling, whose lowering of a heavy atom would put deposition further downhill. No rate or simulation uses it. Against the tabulated enthalpies of 12 reductions of gaseous halides and oxides by H₂, the mean absolute error was 0.46 eV (20% of the mean size) in ωB97M-V, 0.55 (23%) in ωB97M(2) and 0.35 (15%) in CCSD(T). So ωB97M-V missed our pass mark (0.5 eV and 15%). On the 26 reactions by which the slabs' methods were checked, the mean absolute error was 0.72 eV (21% of the mean size) in ωB97M-V, 0.85 (25%) in ωB97M(2) and 0.32 (9.4%) in CCSD(T). On the 3 that burn ligands, the mean absolute error was 1.68 eV (2.7% of the mean size) in ωB97M-V, 1.68 (2.7%) in ωB97M(2) and 0.32 (2.1%) in CCSD(T) (on the 1 that gave a value). No scored case had Rh or Ir.", "enthalpy_at_25_°C_eV": {"CCSD(T)": -80.78, "ωB97M-V": -80.97, "ωB97M(2)": -79.49}}}, "doses": [{"dose": "Rh(MeCp)(chd)", "sum": "Rh(MeCp)(chd)(g) + 6 O* → Rh(s) + CCHCHCHC* + CCHCHC* + 3 CO2(g) + 5 H2(g)", "steps": [{"step": "Rh(MeCp)(chd)(g) → Rh(MeCp)(chd)*", "rev-vdW-DF2": [-1.35, 0.0, 3.7, 3.7, 3.6], "r²SCAN+rVV10": [-1.73, 0.0, 3.7, 3.7, 3.6], "optB88-vdW": [-1.36, 0.0, 3.7, 3.7, 3.6], "RPBE": [0.51, 0.51, -6.1, -5.1, -4.3]}, {"step": "Rh(MeCp)(chd)* → Rh(cyclo[C(CH2)CHCHCHCH])(chd)* + H*", "rev-vdW-DF2": [-2.24, 0.35, 10.3, 10.7, 11.1], "r²SCAN+rVV10": [-2.54, 0.31, 10.7, 11.1, 11.4], "optB88-vdW": [-2.16, 0.45, 9.2, 9.9, 10.3], "RPBE": [-1.04, 0.53, 8.4, 9.1, 9.7], "bonds_at_the_saddle": "C–H 1.43 Å", "log10_prefactor": 13.8}, {"step": "Rh(cyclo[C(CH2)CHCHCHCH])(chd)* → Rh(chd)* + cyclo[C(CH2)CHCHCHCH]*", "note": "Its lowest proposed path had no saddle. Any further barrier is the height of a pose on that path over the lowest one.", "rev-vdW-DF2": [-0.29, 0.21, 10.7, 11.1, 11.3], "r²SCAN+rVV10": [-0.23, 0.2, 10.8, 11.1, 11.4], "optB88-vdW": [-0.29, 0.21, 10.7, 11.1, 11.3], "RPBE": [-0.85, 0.18, 11.0, 11.3, 11.6], "log10_prefactor": 12.9}, {"step": "Rh(chd)* → Rh(cyclo[CH2CHCHCHCHCH])* + H*", "rev-vdW-DF2": [-0.45, 0.58, 6.8, 7.7, 8.3], "r²SCAN+rVV10": [-0.64, 0.51, 7.5, 8.3, 8.8], "optB88-vdW": [-0.33, 0.63, 6.2, 7.2, 7.9], "RPBE": [0.3, 1.04, 1.8, 3.5, 4.8], "bonds_at_the_saddle": "C–H 1.18 Å", "log10_prefactor": 12.7}, {"step": "Rh(cyclo[CH2CHCHCHCHCH])* → Rh* + cyclo[CH2CHCHCHCHCH]*", "note": "Its top is the highest of several saddles.", "rev-vdW-DF2": [-0.04, 0.8, 4.4, 5.8, 6.9], "r²SCAN+rVV10": [-0.05, 0.88, 3.5, 5.1, 6.2], "optB88-vdW": [-0.01, 0.79, 4.4, 5.9, 6.9], "RPBE": [0.1, 0.73, 5.1, 6.4, 7.3], "bonds_at_the_saddle": "Rh–C 2.10 Å", "log10_prefactor": 12.8}, {"step": "cyclo[CH2CHCHCHCHCH]* → C6H6* + H*", "rev-vdW-DF2": [-0.6, 0.34, 10.4, 10.8, 11.2], "r²SCAN+rVV10": [-0.66, 0.33, 10.4, 10.9, 11.2], "optB88-vdW": [-0.53, 0.43, 9.5, 10.1, 10.5], "RPBE": [-0.47, 0.44, 9.3, 10.0, 10.4], "bonds_at_the_saddle": "C–H 1.51 Å", "log10_prefactor": 13.8}, {"step": "cyclo[C(CH2)CHCHCHCH]* → cyclo[C(CH)CHCHCHCH]* + H*", "rev-vdW-DF2": [0.47, 0.96, 4.2, 5.7, 6.8], "r²SCAN+rVV10": [0.44, 0.96, 4.2, 5.7, 6.8], "optB88-vdW": [0.59, 1.08, 2.9, 4.7, 5.9], "RPBE": [0.59, 1.08, 2.9, 4.7, 5.9], "bonds_at_the_saddle": "C–H 1.65 Å", "log10_prefactor": 14.2}, {"step": "C6H6* → cyclo[CCHCHCHCHCH]* + H*", "rev-vdW-DF2": [0.63, 1.13, 3.0, 4.9, 6.2], "r²SCAN+rVV10": [0.56, 1.11, 3.2, 5.1, 6.4], "optB88-vdW": [0.72, 1.22, 2.1, 4.1, 5.5], "RPBE": [0.7, 1.21, 2.2, 4.2, 5.6], "bonds_at_the_saddle": "C–H 1.72 Å", "log10_prefactor": 14.8}, {"step": "cyclo[C(CH)CHCHCHCH]* → cyclo[C(C)CHCHCHCH]* + H*", "rev-vdW-DF2": [-0.03, 0.57, 8.2, 9.1, 9.7], "r²SCAN+rVV10": [-0.13, 0.51, 8.8, 9.6, 10.1], "optB88-vdW": [0.06, 0.65, 7.3, 8.4, 9.1], "RPBE": [0.05, 0.63, 7.5, 8.5, 9.2], "bonds_at_the_saddle": "C–H 1.58 Å", "log10_prefactor": 14.1}, {"step": "cyclo[CCHCHCHCHCH]* → cyclo[CCCHCHCHCH]* + H*", "rev-vdW-DF2": [0.38, 1.03, 4.0, 5.8, 7.1], "r²SCAN+rVV10": [0.47, 1.14, 2.8, 4.8, 6.2], "optB88-vdW": [0.28, 0.94, 5.0, 6.6, 7.8], "RPBE": [-0.12, 0.56, 9.0, 9.9, 10.6], "bonds_at_the_saddle": "C–H 1.47 Å", "log10_prefactor": 14.8}, {"step": "cyclo[CCCHCHCHCH]* → CCHCHCHCHC*", "rev-vdW-DF2": [-0.56, 0.77, 5.6, 6.9, 7.9], "r²SCAN+rVV10": [-0.77, 0.78, 5.4, 6.8, 7.8], "optB88-vdW": [-0.36, 0.84, 4.8, 6.3, 7.3], "RPBE": [-0.05, 0.8, 5.2, 6.6, 7.6], "bonds_at_the_saddle": "C–C 1.95 Å", "log10_prefactor": 13.7}, {"step": "cyclo[C(C)CHCHCHCH]* → cyclo[C(C)CCHCHCH]* + H*", "rev-vdW-DF2": [0.6, 1.14, 3.0, 4.9, 6.2], "r²SCAN+rVV10": [0.61, 1.19, 2.4, 4.4, 5.8], "optB88-vdW": [0.59, 1.13, 3.1, 5.0, 6.3], "RPBE": [0.45, 1.01, 4.3, 6.0, 7.2], "bonds_at_the_saddle": "C–H 1.63 Å", "log10_prefactor": 14.9}, {"step": "cyclo[C(C)CCHCHCH]* → CCHCHCHCC*", "rev-vdW-DF2": [-0.41, 0.73, 6.2, 7.6, 8.5], "r²SCAN+rVV10": [-0.42, 0.79, 5.5, 7.0, 8.0], "optB88-vdW": [-0.47, 0.71, 6.4, 7.7, 8.6], "RPBE": [-0.63, 0.57, 7.9, 9.0, 9.7], "bonds_at_the_saddle": "C–C 1.94 Å", "log10_prefactor": 13.9}, {"step": "CCHCHCHCHC* → CCHCHCCHC* + H*", "rev-vdW-DF2": [0.15, 0.88, 6.1, 7.5, 8.4], "r²SCAN+rVV10": [0.08, 0.96, 5.3, 6.8, 7.8], "optB88-vdW": [0.28, 0.93, 5.6, 7.1, 8.1], "RPBE": [0.29, 0.82, 6.7, 8.0, 8.9], "bonds_at_the_saddle": "C–H 1.54 Å", "log10_prefactor": 15.2}, {"step": "CCHCHCHCC* → CCHCHCHC* + C*", "rev-vdW-DF2": [-0.44, 0.83, 4.7, 6.1, 7.1], "r²SCAN+rVV10": [-0.67, 0.8, 4.9, 6.3, 7.3], "optB88-vdW": [-0.29, 0.92, 3.7, 5.3, 6.4], "RPBE": [-0.06, 0.98, 3.0, 4.7, 6.0], "bonds_at_the_saddle": "C–C 1.97 Å", "log10_prefactor": 13.4}, {"step": "Rh* → Rh(s)", "reaction_energy_eV": {"rev-vdW-DF2": -1.55, "r²SCAN+rVV10": -1.62, "optB88-vdW": -1.47, "RPBE": -1.36}}, {"step": "CCHCHCCHC* + O* → CCHCHC(O)CHC*", "times": "3", "rev-vdW-DF2": [0.36, 1.25, 0.0, 2.3, 4.0], "r²SCAN+rVV10": [0.38, 1.45, -2.2, 0.5, 2.4], "optB88-vdW": [0.33, 1.14, 1.1, 3.2, 4.8], "RPBE": [0.3, 1.11, 1.4, 3.5, 4.9], "bonds_at_the_saddle": "C–O 2.02 Å", "log10_prefactor": 13.2}, {"step": "CCHCHC(O)CHC* → CCHCO* + CHCHC*", "times": "3", "rev-vdW-DF2": [0.11, 0.86, 4.7, 6.3, 7.4], "r²SCAN+rVV10": [0.06, 0.98, 3.4, 5.2, 6.5], "optB88-vdW": [0.14, 0.84, 5.0, 6.5, 7.6], "RPBE": [0.04, 0.66, 6.9, 8.1, 8.9], "bonds_at_the_saddle": "C–C 1.93 Å", "log10_prefactor": 13.9}, {"step": "CCHCO* → CHC* + CO*", "times": "3", "rev-vdW-DF2": [-0.61, 0.63, 8.0, 9.1, 9.9], "r²SCAN+rVV10": [-0.65, 0.71, 7.1, 8.4, 9.3], "optB88-vdW": [-0.57, 0.55, 8.8, 9.8, 10.5], "RPBE": [-0.71, 0.41, 10.3, 11.0, 11.6], "bonds_at_the_saddle": "C–C 2.02 Å", "log10_prefactor": 14.7}, {"step": "CHC* → CH* + C*", "rev-vdW-DF2": [-0.45, 0.87, 3.6, 5.2, 6.3], "r²SCAN+rVV10": [-0.57, 0.85, 3.9, 5.4, 6.5], "optB88-vdW": [-0.45, 0.86, 3.7, 5.2, 6.3], "RPBE": [-0.42, 0.87, 3.6, 5.1, 6.3], "bonds_at_the_saddle": "C–C 2.29 Å", "log10_prefactor": 12.8}, {"step": "CHCHC* + CH* → CHCHCHC*", "rev-vdW-DF2": [0.0, 0.92, 3.0, 4.7, 5.9], "r²SCAN+rVV10": [0.09, 1.05, 1.6, 3.6, 5.0], "optB88-vdW": [0.0, 0.94, 2.7, 4.5, 5.7], "RPBE": [0.01, 0.95, 2.7, 4.5, 5.7], "bonds_at_the_saddle": "C–C 1.94 Å", "log10_prefactor": 12.8}, {"step": "CHCHCHC* → CCHCHC* + H*", "rev-vdW-DF2": [-0.25, 0.33, 10.8, 11.2, 11.5], "r²SCAN+rVV10": [-0.31, 0.3, 11.0, 11.4, 11.7], "optB88-vdW": [-0.21, 0.38, 10.2, 10.7, 11.1], "RPBE": [-0.23, 0.36, 10.4, 10.9, 11.3], "bonds_at_the_saddle": "C–H 1.57 Å", "log10_prefactor": 14.1}, {"step": "CHCHC* + C* → CCHCHC*", "times": "2", "rev-vdW-DF2": [-0.54, 0.99, 2.3, 4.2, 5.5], "r²SCAN+rVV10": [-0.39, 1.15, 0.7, 2.8, 4.3], "optB88-vdW": [-0.56, 1.0, 2.2, 4.1, 5.4], "RPBE": [-0.59, 0.99, 2.4, 4.2, 5.5], "bonds_at_the_saddle": "C–C 2.08 Å", "log10_prefactor": 12.9}, {"step": "CCHCHC* + CHC* → CCHCHCCHC*", "times": "2", "rev-vdW-DF2": [-0.28, 1.18, 0.5, 2.7, 4.2], "r²SCAN+rVV10": [-0.19, 1.28, -0.6, 1.8, 3.5], "optB88-vdW": [-0.33, 1.18, 0.5, 2.7, 4.3], "RPBE": [-0.28, 1.21, 0.1, 2.4, 4.0], "bonds_at_the_saddle": "C–C 1.95 Å", "log10_prefactor": 13.1}, {"step": "CO* + O* → CO2*", "times": "3", "rev-vdW-DF2": [0.95, 1.43, -2.1, 0.6, 2.5], "r²SCAN+rVV10": [1.12, 1.54, -3.2, -0.3, 1.7], "optB88-vdW": [0.86, 1.39, -1.6, 1.0, 2.9], "RPBE": [0.38, 1.36, -1.2, 1.3, 3.1], "bonds_at_the_saddle": "O–C 1.78 Å", "log10_prefactor": 13.2}, {"step": "CO2* → CO2(g)", "times": "3", "rev-vdW-DF2": [0.17, 0.17, 12.3, 12.4, 12.5], "r²SCAN+rVV10": [0.27, 0.27, 11.3, 11.6, 11.8], "optB88-vdW": [0.23, 0.23, 11.7, 11.9, 12.1], "RPBE": [-0.11, 0.0, 13.0, 13.1, 13.1], "log10_prefactor": 14.0}, {"step": "2 H* → H2*, with no saddle by assumption", "times": "5", "note": "Many starts of H2* fell apart as they relaxed on the learned potential PET-MAD, so the simulation lets it split and rejoin with no saddle, beside any path that has one. DFT didn't test that.", "reaction_energy_eV": {"rev-vdW-DF2": 0.57, "r²SCAN+rVV10": 0.62, "optB88-vdW": 0.53, "RPBE": 0.53}}, {"step": "H2* → H2(g)", "times": "5", "rev-vdW-DF2": [0.47, 0.47, 9.4, 10.2, 10.7], "r²SCAN+rVV10": [0.65, 0.65, 7.4, 8.6, 9.3], "optB88-vdW": [0.39, 0.39, 10.3, 10.9, 11.3], "RPBE": [0.22, 0.22, 12.0, 12.3, 12.6], "log10_prefactor": 14.3}]}, {"dose": "N2O", "sum": "CCHCHCHC* + CCHCHC* + 53/2 N2O(g) → 9 CO2(g) + 53/2 N2(g) + 5/2 H2O(g) + 6 O*", "steps": [{"step": "N2O(g) → N2O*", "times": "53/2", "rev-vdW-DF2": [-0.6, 0.0, 5.1, 5.0, 5.0], "r²SCAN+rVV10": [-0.79, 0.0, 5.1, 5.0, 5.0], "optB88-vdW": [-0.57, 0.0, 5.1, 5.0, 5.0], "RPBE": [0.22, 0.22, -0.8, -0.3, 0.1]}, {"step": "N2O* → N2* + O*", "times": "53/2", "rev-vdW-DF2": [-2.52, 0.21, 11.7, 12.1, 12.3], "r²SCAN+rVV10": [-2.7, 0.24, 11.3, 11.8, 12.1], "optB88-vdW": [-2.65, 0.1, 12.8, 13.0, 13.1], "RPBE": [-2.58, 0.17, 12.1, 12.4, 12.6], "bonds_at_the_saddle": "N–O 1.54 Å", "log10_prefactor": 13.9}, {"step": "N2* → N2(g)", "times": "53/2", "rev-vdW-DF2": [0.64, 0.64, 9.1, 10.1, 10.8], "r²SCAN+rVV10": [0.76, 0.76, 7.8, 9.0, 9.9], "optB88-vdW": [0.63, 0.63, 9.2, 10.2, 10.9], "RPBE": [0.21, 0.21, 13.0, 13.1, 13.1], "log10_prefactor": 15.7}, {"step": "CCHCHCHC* + O* → CCHCHCHCO*", "rev-vdW-DF2": [0.28, 1.66, -4.6, -1.5, 0.6], "r²SCAN+rVV10": [0.32, 1.81, -6.2, -2.8, -0.5], "optB88-vdW": [0.32, 1.68, -4.8, -1.7, 0.5], "RPBE": [0.29, 1.7, -5.0, -1.9, 0.4], "bonds_at_the_saddle": "C–O 1.89 Å", "log10_prefactor": 13.1}, {"step": "CCHCHCHCO* → CHCHCHC* + CO*", "rev-vdW-DF2": [-0.66, 0.7, 6.7, 8.0, 8.8], "r²SCAN+rVV10": [-0.68, 0.77, 6.0, 7.3, 8.3], "optB88-vdW": [-0.6, 0.71, 6.6, 7.9, 8.8], "RPBE": [-0.77, 0.53, 8.6, 9.5, 10.1], "bonds_at_the_saddle": "C–C 1.82 Å", "log10_prefactor": 14.1}, {"step": "CHCHCHC* → CCHCHC* + H*", "values": "as above"}, {"step": "CCHCHC* + O* → CCHCHCO*", "times": "2", "rev-vdW-DF2": [0.0, 1.73, -4.7, -1.5, 0.8], "r²SCAN+rVV10": [0.07, 1.94, -6.9, -3.3, -0.8], "optB88-vdW": [-0.02, 1.65, -3.8, -0.8, 1.4], "RPBE": [-0.1, 1.61, -3.4, -0.4, 1.7], "bonds_at_the_saddle": "C–O 1.89 Å", "log10_prefactor": 13.8}, {"step": "CCHCHCO* → CHCHC* + CO*", "times": "2", "rev-vdW-DF2": [-0.43, 0.87, 4.9, 6.5, 7.6], "r²SCAN+rVV10": [-0.47, 0.92, 4.3, 6.0, 7.2], "optB88-vdW": [-0.42, 0.87, 4.9, 6.5, 7.6], "RPBE": [-0.56, 0.68, 6.9, 8.1, 9.0], "bonds_at_the_saddle": "C–C 1.80 Å", "log10_prefactor": 14.1}, {"step": "CHCHC* → CCHC* + H*", "times": "2", "rev-vdW-DF2": [0.23, 0.75, 6.4, 7.6, 8.4], "r²SCAN+rVV10": [0.19, 0.75, 6.4, 7.6, 8.4], "optB88-vdW": [0.32, 0.84, 5.5, 6.8, 7.8], "RPBE": [0.29, 0.81, 5.8, 7.1, 8.0], "bonds_at_the_saddle": "C–H 1.63 Å", "log10_prefactor": 14.2}, {"step": "CCHC* → CHC* + C*", "times": "2", "rev-vdW-DF2": [-0.02, 1.13, 2.1, 4.2, 5.6], "r²SCAN+rVV10": [-0.18, 1.13, 2.2, 4.2, 5.6], "optB88-vdW": [0.04, 1.13, 2.2, 4.2, 5.6], "RPBE": [0.07, 1.18, 1.6, 3.7, 5.2], "bonds_at_the_saddle": "C–C 2.15 Å", "log10_prefactor": 14.1}, {"step": "CHC* → CH* + C*", "times": "2", "values": "as above"}, {"step": "CH* → C* + H*", "times": "2", "rev-vdW-DF2": [0.28, 1.03, 3.5, 5.2, 6.4], "r²SCAN+rVV10": [0.17, 0.98, 3.9, 5.6, 6.8], "optB88-vdW": [0.35, 1.09, 2.8, 4.6, 5.9], "RPBE": [0.37, 1.1, 2.7, 4.5, 5.9], "bonds_at_the_saddle": "C–H 1.61 Å", "log10_prefactor": 14.2}, {"step": "C* + O* → CO*", "times": "6", "rev-vdW-DF2": [-0.96, 1.84, -6.1, -2.7, -0.3], "r²SCAN+rVV10": [-0.79, 2.03, -8.2, -4.4, -1.8], "optB88-vdW": [-1.0, 1.84, -6.1, -2.7, -0.3], "RPBE": [-1.24, 1.8, -5.7, -2.4, 0.0], "bonds_at_the_saddle": "C–O 1.86 Å", "log10_prefactor": 13.5}, {"step": "CO* + O* → CO2*", "times": "9", "values": "as above"}, {"step": "CO2* → CO2(g)", "times": "9", "values": "as above"}, {"step": "H* + O* → OH*", "times": "5", "rev-vdW-DF2": [0.29, 1.29, 0.6, 2.9, 4.5], "r²SCAN+rVV10": [0.29, 1.4, -0.6, 1.9, 3.7], "optB88-vdW": [0.25, 1.3, 0.4, 2.8, 4.4], "RPBE": [0.3, 1.27, 0.8, 3.1, 4.7], "bonds_at_the_saddle": "O–H 1.36 Å", "log10_prefactor": 14.2}, {"step": "2 OH* → H2O* + O*", "times": "5/2", "rev-vdW-DF2": [-0.26, 0.11, 12.1, 12.2, 12.2], "r²SCAN+rVV10": [-0.11, 0.26, 10.5, 10.9, 11.1], "optB88-vdW": [-0.26, 0.11, 12.1, 12.2, 12.2], "RPBE": [-0.53, 0.0, 13.0, 13.1, 13.1], "bonds_at_the_saddle": "O–H 1.32 Å, H–O 1.14 Å", "log10_prefactor": 13.2}, {"step": "H2O* → H2O(g)", "times": "5/2", "rev-vdW-DF2": [0.5, 0.5, 10.1, 10.8, 11.3], "r²SCAN+rVV10": [0.64, 0.64, 8.6, 9.6, 10.2], "optB88-vdW": [0.51, 0.51, 10.0, 10.7, 11.2], "RPBE": [0.08, 0.08, 13.0, 13.1, 13.1], "log10_prefactor": 15.2}]}]}, "competing_reactions": {"fastest_steps_of_each_reactant_and_ligand": {"Rh(MeCp)(chd)*": [{"step": "Rh(MeCp)(chd)* → Rh(cyclo[C(CH2)CHCHCHCH])(chd)* + H*", "values": "as above"}, {"step": "Rh(MeCp)(chd)* + O* → Rh(chd)* + cyclo[C(CH3)(O)CHCHCHCH]*", "note": "Its top isn't a converged saddle, but is held where a learned potential's was.", "rev-vdW-DF2": [-1.17, 0.26, 9.5, 9.9, 10.2], "r²SCAN+rVV10": [-1.21, 0.28, 9.3, 9.7, 10.1], "optB88-vdW": [-1.19, 0.23, 9.7, 10.1, 10.4], "RPBE": [-0.84, 0.47, 7.3, 8.1, 8.7], "log10_prefactor": 12.2}, {"step": "Rh(MeCp)(chd)* → Rh(chd)* + (MeCp)*", "note": "Its top isn't a converged saddle, but is held where a learned potential's was.", "rev-vdW-DF2": [-2.11, 0.34, 8.5, 9.1, 9.5], "r²SCAN+rVV10": [-2.26, 0.36, 8.3, 8.9, 9.4], "optB88-vdW": [-2.11, 0.34, 8.5, 9.1, 9.6], "RPBE": [-1.68, 0.43, 7.6, 8.4, 8.9], "log10_prefactor": 12.1}, {"step": "Rh(MeCp)(chd)* → Rh(MeCp)(chd)(g)", "rev-vdW-DF2": [1.35, 1.35, 3.0, 5.4, 7.1], "r²SCAN+rVV10": [1.73, 1.73, -1.1, 2.1, 4.3], "optB88-vdW": [1.36, 1.36, 2.8, 5.3, 7.0], "RPBE": [-0.51, 0.0, 13.0, 13.1, 13.1], "log10_prefactor": 17.3}], "N2O*": [{"step": "N2O* → N2* + O*", "values": "as above"}, {"step": "N2O* → N2O(g)", "rev-vdW-DF2": [0.6, 0.6, 10.1, 11.2, 11.9], "r²SCAN+rVV10": [0.79, 0.79, 8.1, 9.5, 10.5], "optB88-vdW": [0.57, 0.57, 10.4, 11.4, 12.1], "RPBE": [-0.22, 0.0, 13.0, 13.1, 13.1], "log10_prefactor": 16.5}, {"step": "N2O* → NO* + N*", "rev-vdW-DF2": [-1.91, 0.2, 10.8, 11.1, 11.3], "r²SCAN+rVV10": [-2.05, 0.16, 11.2, 11.4, 11.6], "optB88-vdW": [-1.86, 0.19, 10.8, 11.1, 11.3], "RPBE": [-1.74, 0.37, 8.9, 9.6, 10.0], "bonds_at_the_saddle": "N–N 1.62 Å", "log10_prefactor": 12.8}], "(MeCp)*": [{"step": "(MeCp)* → cyclo[C(CH2)CHCHCHCH]* + H*", "rev-vdW-DF2": [-0.42, 0.38, 10.3, 10.8, 11.2], "r²SCAN+rVV10": [-0.51, 0.34, 10.8, 11.2, 11.5], "optB88-vdW": [-0.34, 0.47, 9.3, 10.0, 10.5], "RPBE": [-0.21, 0.56, 8.4, 9.3, 9.8], "bonds_at_the_saddle": "C–H 1.42 Å", "log10_prefactor": 14.1}, {"step": "(MeCp)* + O* → cyclo[C(CH2)CHCHCHCH]* + OH*", "rev-vdW-DF2": [-0.13, 1.1, 2.3, 4.1, 5.3], "r²SCAN+rVV10": [-0.23, 1.16, 1.7, 3.6, 4.9], "optB88-vdW": [-0.09, 1.11, 2.2, 4.0, 5.3], "RPBE": [0.09, 1.16, 1.6, 3.6, 4.9], "bonds_at_the_saddle": "C–H 1.48 Å, H–O 1.12 Å", "log10_prefactor": 13.7}], "chd*": [{"step": "chd* → cyclo[CH2CHCHCHCHCH]* + H*", "rev-vdW-DF2": [-0.62, 0.29, 10.2, 10.7, 11.1], "r²SCAN+rVV10": [-0.73, 0.28, 10.3, 10.8, 11.1], "optB88-vdW": [-0.52, 0.32, 9.9, 10.4, 10.8], "RPBE": [-0.45, 0.31, 10.0, 10.5, 10.9], "bonds_at_the_saddle": "C–H 1.14 Å", "log10_prefactor": 13.3}, {"step": "chd* → chd(g)", "rev-vdW-DF2": [2.4, 2.4, -7.2, -2.7, 0.4], "r²SCAN+rVV10": [2.81, 2.81, -11.5, -6.3, -2.7], "optB88-vdW": [2.3, 2.3, -6.1, -1.9, 1.1], "RPBE": [0.7, 0.7, 11.0, 12.2, 13.1], "log10_prefactor": 18.4}]}, "the_precursor_alone": {"about": "One dose and purge of the precursor on the clean face at 400 °C, in rev-vdW-DF2's simulation.", "gases_given_off_less_taken_up_per_nm2": {"H2(g)": 6.8, "Rh(MeCp)(chd)(g)": -1.7, "C6H6(g)": 0.38, "chd(g)": 0.0058}, "left_on_each_nm2": {"CCHCHC*": 2.4, "CCHCHCHC*": 1.7}, "one_of_its_routes": "Rh(MeCp)(chd)(g) → Rh(s) + C6H6(g) + CCHCHCHC* + 1/4 CCHCHC* + 11/4 H2(g)", "steps": [{"step": "Rh(MeCp)(chd)(g) → Rh(MeCp)(chd)*", "values": "as above"}, {"step": "Rh(MeCp)(chd)* → Rh(cyclo[C(CH2)CHCHCHCH])(chd)* + H*", "values": "as above"}, {"step": "Rh(cyclo[C(CH2)CHCHCHCH])(chd)* → Rh(chd)* + cyclo[C(CH2)CHCHCHCH]*", "values": "as above"}, {"step": "Rh(chd)* → Rh(cyclo[CH2CHCHCHCHCH])* + H*", "values": "as above"}, {"step": "Rh(cyclo[CH2CHCHCHCHCH])* → Rh* + cyclo[CH2CHCHCHCHCH]*", "values": "as above"}, {"step": "cyclo[CH2CHCHCHCHCH]* → C6H6* + H*", "values": "as above"}, {"step": "cyclo[C(CH2)CHCHCHCH]* → cyclo[C(CH)CHCHCHCH]* + H*", "values": "as above"}, {"step": "C6H6* → C6H6(g)", "rev-vdW-DF2": [2.39, 2.39, -7.8, -3.4, -0.4], "r²SCAN+rVV10": [2.81, 2.81, -12.3, -7.1, -3.5], "optB88-vdW": [2.21, 2.21, -5.9, -1.8, 1.0], "RPBE": [0.61, 0.61, 11.1, 12.2, 13.0], "log10_prefactor": 17.6}, {"step": "cyclo[C(CH)CHCHCHCH]* → cyclo[C(C)CHCHCHCH]* + H*", "values": "as above"}, {"step": "cyclo[C(C)CHCHCHCH]* → cyclo[C(C)CCHCHCH]* + H*", "values": "as above"}, {"step": "cyclo[C(C)CCHCHCH]* → CCHCHCHCC*", "values": "as above"}, {"step": "CCHCHCHCC* → CCHCHCHC* + C*", "values": "as above"}, {"step": "C* + H* → CH*", "times": "1/2", "rev-vdW-DF2": [-0.28, 0.74, 5.5, 6.9, 7.8], "r²SCAN+rVV10": [-0.17, 0.82, 4.7, 6.2, 7.3], "optB88-vdW": [-0.35, 0.74, 5.5, 6.9, 7.9], "RPBE": [-0.37, 0.73, 5.6, 7.0, 8.0], "bonds_at_the_saddle": "C–H 1.61 Å", "log10_prefactor": 13.4}, {"step": "CH* + C* → CHC*", "times": "1/4", "rev-vdW-DF2": [0.45, 1.33, -1.1, 1.3, 3.1], "r²SCAN+rVV10": [0.57, 1.42, -2.1, 0.5, 2.4], "optB88-vdW": [0.45, 1.31, -1.0, 1.5, 3.2], "RPBE": [0.42, 1.3, -0.8, 1.6, 3.3], "bonds_at_the_saddle": "C–C 2.29 Å", "log10_prefactor": 13.0}, {"step": "CHC* + CH* → CHCHC*", "times": "1/4", "rev-vdW-DF2": [0.07, 1.21, 0.1, 2.3, 3.9], "r²SCAN+rVV10": [0.16, 1.35, -1.4, 1.2, 2.9], "optB88-vdW": [0.0, 1.17, 0.5, 2.7, 4.2], "RPBE": [0.01, 1.19, 0.3, 2.5, 4.1], "bonds_at_the_saddle": "C–C 2.00 Å", "log10_prefactor": 13.0}, {"step": "CHCHC* + C* → CCHCHC*", "times": "1/4", "values": "as above"}, {"step": "2 H* → H2*, with no saddle by assumption", "times": "11/4", "values": "as above"}, {"step": "H2* → H2(g)", "times": "11/4", "values": "as above"}, {"step": "Rh* → Rh(s)", "values": "as above"}]}, "by_thermodynamics": {"about": "Each reactant's most favourable overall reaction by itself or with the film, whatever its rate, among the calculated solids and this network's gases, by rev-vdW-DF2's free energy at 300 °C.", "Rh(MeCp)(chd)": {"reaction": "Rh(MeCp)(chd)(g) → Rh(s) + 33/4 C(s) + 15/4 CH4(g)", "electronic energy, and free energy at 200, 300 and 400 °C with each gas at 1 bar, in eV": {"rev-vdW-DF2": [-4.95, -6.7, -7.03, -7.34], "r²SCAN+rVV10": [-5.11, -6.86, -7.19, -7.49], "optB88-vdW": [-5.15, -6.9, -7.22, -7.53], "RPBE": [-4.02, -5.77, -6.1, -6.41]}, "agreement": "The functionals agree on the sign at 300 °C, where they differ by up to 1.12 eV, or 16% of its mean size."}, "N2O": {"reaction": "1/2 Rh(s) + N2O(g) → 1/2 RhO2(s) + N2(g)", "electronic energy, and free energy at 200, 300 and 400 °C with each gas at 1 bar, in eV": {"rev-vdW-DF2": [-1.69, -1.63, -1.61, -1.59], "r²SCAN+rVV10": [-1.93, -1.86, -1.84, -1.83], "optB88-vdW": [-1.89, -1.82, -1.8, -1.79], "RPBE": [-1.31, -1.25, -1.23, -1.21]}, "agreement": "The functionals agree on the sign at 300 °C, where they differ by up to 0.61 eV, or 38% of its mean size."}}, "decomposition_in_the_gas": {"method": "Single points in Gaussian bases in our DFT code, on PBE0-D3(BJ) structures, for the single steps that a search with the learned potential OrbMol-v2 found likeliest. Saddles have transition-state theory's rates, and bonds that break without one a ceiling, from rejoining at every collision. The rates are for 10 Pa of the vapour in 100 Pa of N2, and are forward ones alone, so less is lost where the products rejoin. Surfaces, chains and routes of several steps aren't counted, and can be far faster. Against 5 measured rates of silanes' and aluminium alkyls' eliminations at high pressure, the rates were off by a mean factor of 18.1 in ωB97M-V, 19.8 in PBE0-D3(BJ) and 86.0 in r²SCAN-D4. As free-energy barriers, in ωB97M-V, 8 differences between them of over 0.2 eV (0.68 on average) were 29% off, and 100% had the right sign. So ωB97M-V missed our pass mark (tenfold, with differences under 50% off and 85% right in sign). No transition metal's rate was checked, nor the slowing at low pressure. These rates aren't in the simulation.", "Rh(MeCp)(chd)": {"fastest_at_400_°C": "Rh(MeCp)(chd) → Rh(MeCp) + chd", "doubts": ["A cyclic diene can pass its hydrogens to the metal and on to another ligand, or lose them as H2, in several steps, which the total lacks.", "Some of these results are doubtful; see the notes after them."], "log10 of a ceiling on the calculated channels' forward rate per second at 200, 300 and 400 °C": {"ωB97M-V": [-13.5, -7.5, -3.3], "PBE0-D3(BJ)": [-15.7, -9.3, -4.8], "r²SCAN-D4": [-18.0, -11.2, -6.4], "ωB97M(2)": [-20.7, -13.4, -8.3], "CCSD(T)": [-19.2, -12.2, -7.3]}, "notes_on_the_results": {"doubts": ["The fastest channel, Rh(MeCp)(chd) → Rh(MeCp) + chd, needs a change of spin, so its real rate may be lower by many powers of ten.", "ωB97M-V's energy of Rh(MeCp)(chd) → Rh(MeCp) + chd is 52 kJ/mol below CCSD(T)'s 373 (both electronic), so the main value is unsure."]}}, "N2O": {"fastest_at_400_°C": "N2O → N2 + O", "doubts": ["Some of these results are doubtful; see the notes after them."], "log10 of a ceiling on the calculated channels' forward rate per second at 200, 300 and 400 °C": {"ωB97M-V": [-8.2, -5.2, -3.2], "PBE0-D3(BJ)": [-12.3, -8.5, -5.9], "r²SCAN-D4": [-14.2, -10.2, -7.3], "ωB97M(2)": [-8.5, -5.5, -3.4], "CCSD(T)": [-7.4, -4.6, -2.6]}, "notes_on_the_results": {"doubts": ["The fastest channel, N2O → N2 + O, needs a change of spin, so its real rate may be lower by many powers of ten."]}}}}, "simulated_growth": {"about": "Simulated every 25 °C. Growth is the metal's atoms a nm² in the last cycle, and counts from 0.15. It's unlimited, as in chemical vapour deposition, if it's over 30 or if a dose of the precursor by itself still deposits over a quarter as much after 200 to 1,900 s of it, on the shared steps, which lack any traps or routes that this cycle's add. That deposit may then still be changing, by tenfold or more. What one reactant deposits otherwise is named at about that share, and etching is a net loss of the metal. Such rates assume an endless supply of gas. Self-limited growth needn't be saturated, since the cycle may clear the residues that stop a reactant by itself. A window is where growth is self-limited, the metal's share of the deposit is within 9 at.% of the film's, the precursor doesn't go on depositing with its residues, and no foreign solid is named. One is named only if it's favoured at the end of every dose (in unlimited growth, of the precursor's), among the elements and the incomplete set of compounds, nearly all binary, that were calculated. The face also has to hold over one atom a nm² of each of its foreign elements, even if only in whole ligands, so a solid may be favoured within a window too. Of several, the one that gains most for each of its atoms is named, though another may be more stable. Where the cycles swing, and no solid passes that test in all of them, one that passes it in over half of them is named. Wherever growth passed those tests as self-limited, up to five cycles were also run with the precursor's dose 100 times as long, and likewise with that of any co-reactant with Al or Zn. The precursor's part of a deposit is its metal, and that co-reactant's is all the rest. Unless that part was then under 4.5 atoms a nm², or under 7.5 times the usual growth, whole runs followed with the dose 10 and 100 times as long, and one that swings gives its mean. A rise from one length to the next is steep if each usual dose's length adds over 0.15 atoms a nm², and over a quarter of the usual growth. Growth doesn't count as self-limited where that part passes 45 atoms a nm² (80 for the precursor on a metal, with a co-reactant of Si or B, or with one of Al or Zn where the precursor alone deposits under 0.15) with or after a steep rise, even if it then levels off. Where the hundredfold dose gave under 45, but over 13.5 and over 22.5 times the usual growth, a dose 1,000 times as long was run too, which counts only if its own rise is steep. All those runs start from the clean face, which a longer dose can poison sooner, so a rise can be missed. The amounts are given up to 400 °C, and not for the further runs. All four functionals put every checked deposition from a halide, a carbonyl or RuO4 too far uphill, by about half of its enthalpy's mean size, so a lack of growth, or etching, may be false even where they agree.", "doubt": "The precursor's carbon has no sink in the model's main runs, so any that stays shuts the face, and limits the growth by assumption. A lack of deposition by the precursor alone, or a window's upper end, is therefore no sign that it's stable. In the other limit, if its carbon can also become graphite with no barrier, which may be too easy, the precursor alone first goes on depositing at 375 °C in rev-vdW-DF2. Only bare C atoms and chains become graphite, so any other fragments can jam the face, and delay that by over 100 K. At 200 °C in rev-vdW-DF2; 250 °C in r²SCAN+rVV10 the cycles don't settle, but swing, and their mean is given. Such swings need the model's uniform layer, and may not be real. Whether rev-vdW-DF2 has a window rests on which adsorbates are assumed to crowd each other.", "rev-vdW-DF2": {"outcomes": {"50 to 175 °C": "no growth of Rh, with solid C favoured", "200 to 250 °C": "self-limited growth, with solid C favoured", "275 to 650 °C": "self-limited growth"}, "°C": [100, 150, 200, 250, 300, 350, 400], "Rh in a cycle": [0, 0, 0.18, 1.4, 2.3, 2.1, 2.3], "Rh from the precursor alone, with no sink for its carbon": [0, 0, 0, 0, 0, 0, 0], "Rh from the precursor alone, if its residues can form solids, and its carbon graphite, with no barrier": [0, 0, 0, 0, 0, 0, 2.4], "still_changing_in_the_last_cycle": "225 to 250 °C", "where_the_layer_swings_from_cycle_to_cycle_so_that_the_last_ones'_mean_is_given": "200 °C", "C left in broken ligands by its first dose": [17, 18, 19, 19, 19, 18, 18], "at_175_°C_where_the_cycles_give_no_growth": {"left_on_each_nm2": {"O*": 7.2, "CCHCHC*": 2.6, "CCHCHCHC*": 0.84, "CCHC*": 0.83}, "most_limiting_step": "N2O* → N2* + O*, in the dose and purge of N2O. Its barrier on the bare face is 0.21 eV. Made ten times faster both ways, it raises the growth a few cycles later from 0.039 to 0.11, the most of 41 tried that pile up no residue. Over the last 20 of 200 more cycles the mean growth is 0.11 with that haste, and 0.038 without."}}, "r²SCAN+rVV10": {"outcomes": {"50 to 225 °C": "no growth of Rh, with solid C favoured", "250 to 300 °C": "self-limited growth, with solid C favoured", "325 to 650 °C": "self-limited growth"}, "°C": [100, 150, 200, 250, 300, 350, 400], "Rh in a cycle": [0, 0, 0.0056, 0.22, 2.6, 2.7, 2.3], "Rh from the precursor alone, with no sink for its carbon": [0, 0, 0, 0, 0, 0, 0], "Rh from the precursor alone, if its residues can form solids, and its carbon graphite, with no barrier": [0.013, 0, 0, 0, 0, 0, 2.7], "where_the_layer_swings_from_cycle_to_cycle_so_that_the_last_ones'_mean_is_given": "250 °C", "C left in broken ligands by its first dose": [18, 18, 19, 19, 19, 19, 19], "at_225_°C_where_the_cycles_give_no_growth": {"left_on_each_nm2": {"O*": 6.8, "CCHCHC*": 3.2, "N*": 0.97, "CCHC*": 0.97}, "most_limiting_step": "N2O* → N2* + O*, in the dose and purge of N2O. Its barrier on the bare face is 0.24 eV. Made ten times faster both ways, it raises the growth a few cycles later from 0.053 to 0.16, the most of 34 tried that pile up no residue. Over the last 20 of 200 more cycles the mean growth is 0.16 with that haste, and 0.053 without."}}, "optB88-vdW": {"outcomes": {"50 to 175 °C": "no growth of Rh, with solid C favoured", "200 to 225 °C": "self-limited growth, with solid C favoured", "250 to 650 °C": "self-limited growth"}, "°C": [100, 150, 200, 250, 300, 350, 400], "Rh in a cycle": [0, 0.035, 0.83, 3.1, 2.7, 2.8, 2.6], "Rh from the precursor alone, with no sink for its carbon": [0, 0, 0, 0, 0, 0, 0], "Rh from the precursor alone, if its residues can form solids, and its carbon graphite, with no barrier": [0, 0, 0, 0, 0, 0.021, 2.7], "still_changing_in_the_last_cycle": "150 to 175 °C", "earlier_cycles_that_did_grow_where_the_last_doesn't,_if_ten_or_more": {"175 °C": 25}, "C left in broken ligands by its first dose": [16, 17, 19, 19, 19, 19, 18], "at_175_°C_where_the_cycles_give_no_growth": {"left_on_each_nm2": {"O*": 7.9, "CHCCH*": 4.5, "CCHCHCHC*": 0.19, "CCHC*": 0.16}, "most_limiting_step": "CHCCH* → CHC* + CH*, in the dose and purge of N2O. Its barrier on the bare face is 1.35 eV. Made ten times faster both ways, it raises the growth a few cycles later from 0.039 to 0.13, the most of 52 tried that pile up no residue. Over the last 20 of 200 more cycles the mean growth is 0.22 with that haste, and 0.00013 without."}}, "RPBE": {"outcomes": {"50 to 650 °C": "no growth of Rh"}, "°C": [100, 150, 200, 250, 300, 350, 400], "Rh in a cycle": [0, 0, 0, 0, 0, 0, 0], "Rh from the precursor alone, with no sink for its carbon": [0, 0, 0, 0, 0, 0, 0], "Rh from the precursor alone, if its residues can form solids, and its carbon graphite, with no barrier": [0, 0, 0, 0, 0, 0, 0], "C left in broken ligands by its first dose": [0, 0, 0, 0, 0, 0, 0], "at_400_°C_where_the_cycles_give_no_growth": {"left_on_each_nm2": {"O*": 6.8}}}, "rev-vdW-DF2, if every adsorbate crowds every other": {"50 to 250 °C": "no growth of Rh, with solid C favoured", "275 to 325 °C": "self-limited growth, with solid C favoured", "350 to 400 °C": "no growth of Rh, with solid RhO2 favoured", "425 to 650 °C": "self-limited growth"}}, "one_simulated_cycle": {"about": "Cycle 5 of rev-vdW-DF2's simulation at 350 °C, on each nm². Only the largest amounts are given.", "doses": [{"dose": "Rh(MeCp)(chd)", "gases_given_off_less_taken_up": {"H2(g)": 7.7, "CO(g)": 2.7, "Rh(MeCp)(chd)(g)": -2.1, "CO2(g)": 1.9, "H2O(g)": 1.5, "C6H6(g)": 0.66, "HCN(g)": 0.33}, "left_after_its_purge": {"CCHCHC*": 1.9, "CCHCHCHC*": 1.8, "C*": 0.43, "O*": 0.39}}, {"dose": "N2O", "gases_given_off_less_taken_up": {"N2O(g)": -45, "N2(g)": 45, "CO2(g)": 16, "H2O(g)": 4.2, "NO(g)": 0.6, "H2(g)": 0.31, "HCN(g)": 0.15}, "left_after_its_purge": {"O*": 8.3, "CN*": 0.33}}]}, "simulated_window_up_to_400_°C": {"rev-vdW-DF2": "275 to 400 °C", "r²SCAN+rVV10": "325 to 400 °C", "optB88-vdW": "250 to 400 °C", "RPBE": "none", "agreement": "The functionals disagree on whether there is one.", "rev-vdW-DF2, if every adsorbate crowds every other": "none", "rev-vdW-DF2, if the steps whose tops weren't found have no barrier": "275 to 400 °C", "what the precursor's own deposition leaves of each window if its carbon can also become graphite with no barrier": {"rev-vdW-DF2": "275 to 350 °C", "r²SCAN+rVV10": "325 to 375 °C", "optB88-vdW": "250 to 350 °C"}, "caveat": "Within rev-vdW-DF2's window, a long dose of the precursor by itself favours solid C. It might go on decomposing on that solid, which the model can't show, so a real window may end far lower.", "solids_within_a_cycle": "At 350 °C rev-vdW-DF2 favours solid C after Rh(MeCp)(chd), by 0.75 eV an atom; and RhO2 after N2O, by 0.07 eV an atom. The model keeps such atoms on top, for another dose to remove, so a real film may be less pure, or that solid.", "self-limited growth, without the window's other conditions": {"rev-vdW-DF2": "200 to 400 °C", "r²SCAN+rVV10": "250 to 400 °C", "optB88-vdW": "200 to 400 °C", "RPBE": "none"}}}